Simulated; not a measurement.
{"formula": "Na14LiBa14N6", "space_group": "Fm-3m", "property": "Bader charges", "method": {"name": "r²SCAN, with Bader's analysis of the density", "program": "our DFT code", "known_error": "In our tests on over 100 crystals, our DFT code's and VASP's mean charges of an element differed by 0.01 e in the median, and by about 0.3 e at most, in perchlorates, where our DFT code's match a calculation with all the electrons."}, "notes": ["Sites are numbered by element in the order of the structure's list, and are given only where an element's atoms differ by 0.05 e or more.", "A Bader charge is not an oxidation state: in a salt it's usually smaller, and in an alloy it also counts how the atoms share the space.", "Our own script averages the atoms' charges, and gives any maximum of the density on a bond between two like atoms of a non-metal or metalloid to those atoms.", "Electrons between the atoms, as in an electride, count as an atom's unless the density has a maximum there."], "values": {"mean_charges_e": {"Na": -0.33, "Li": 0.88, "Ba": 1.06, "N": -1.85}, "charges_of_unlike_sites_e": {"Na1": -0.85, "Na2": 0.06, "Ba1": 0.97, "Ba2": 1.13}, "mean_basin_volumes_Å3": {"Na": 50.3, "Li": 3.8, "Ba": 42.2, "N": 21.5}}, "structure": {"cell": {"a": 17.907}, "sites": [["Na", "24d", 0, 0.25, 0.25], ["Na", "32f", 0.3272, 0.3272, 0.3272], ["Li", "4a", 0, 0, 0], ["Ba", "24e", 0.2832, 0, 0], ["Ba", "32f", 0.1019, 0.1019, 0.1019], ["N", "24e", 0.1464, 0, 0]], "relaxed_in": "r²SCAN", "starting_structure": "a calculated one from the Materials Project"}, "ground_state": {"method": "r²SCAN", "program": "our DFT code", "energy_above_hull_meV_per_atom": 0, "magnetic_order": "none"}, "run_times": {"this_property": ["Our DFT code, r²SCAN single point with Bader charges (35 atoms, 4×4×4 k-mesh): 36 s on 16 vCPUs (AMD EPYC)."]}}